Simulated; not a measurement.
{"formula": "Na2ZrGeS5", "space_group": "Cmc2_1", "property": "Bader charges", "method": {"name": "r²SCAN, with Bader's analysis of the density", "program": "our DFT code", "known_error": "In our tests on over 100 crystals, our DFT code's and VASP's mean charges of an element differed by 0.01 e in the median, and by about 0.3 e at most, in perchlorates, where our DFT code's match a calculation with all the electrons."}, "notes": ["Sites are numbered by element in the order of the structure's list, and are given only where an element's atoms differ by 0.05 e or more.", "A Bader charge is not an oxidation state: in a salt it's usually smaller, and in an alloy it also counts how the atoms share the space.", "Our own script averages the atoms' charges, and gives any maximum of the density on a bond between two like atoms of a non-metal or metalloid to those atoms.", "The remaining notes are on the crystal's structure and ground state.", "The gap in r²SCAN is typically 20 to 30% too narrow, by our tests."], "structure": {"cell": {"a": 3.689, "b": 17.5, "c": 12.657}, "sites": [["Na", "4a", 0, 0.1002, 0], ["Na", "4a", 0, 0.1224, 0.3294], ["Zr", "4a", 0, 0.2221, 0.6125], ["Ge", "4a", 0, 0.4333, 0.2386], ["S", "4a", 0, 0.0523, 0.6278], ["S", "4a", 0, 0.2926, 0.981], ["S", "4a", 0, 0.3075, 0.2613], ["S", "4a", 0, 0.3526, 0.6546], ["S", "4a", 0, 0.4963, 0.3818]], "relaxed_in": "r²SCAN", "starting_structure": "a calculated one from the Alexandria database"}, "values": {"mean_charges_e": {"Na": 0.88, "Zr": 2.14, "Ge": 1.39, "S": -1.06}, "charges_of_unlike_sites_e": {"S1": -0.85, "S2": -1.2, "S3": -1.02, "S4": -1.21, "S5": -1.0}, "mean_basin_volumes_Å3": {"Na": 9.9, "Zr": 12.9, "Ge": 13.2, "S": 31.6}}, "ground_state": {"method": "r²SCAN", "program": "our DFT code", "energy_above_hull_meV_per_atom": 48, "magnetic_order": "none"}, "run_times": {"this_property": ["Our DFT code, r²SCAN single point with Bader charges (18 atoms, 120 k-points): 74 s on 4 vCPUs (Intel Xeon)."]}}